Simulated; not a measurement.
{"formula": "SrMg3Si2", "space_group": "C2/m", "property": "Seebeck coefficient against doping and temperature", "of": {"carriers": "electrons"}, "method": {"name": "Boltzmann equation at a constant relaxation time, on r²SCAN's bands with spin–orbit coupling", "program": "The DFT code and BoltzTraP2 26.3.1", "known_error": "In our tests on six undoped semimetals at 300 K, it had the wrong sign in four, and missed the measured coefficients by 9 to 177 μV/K. In later tests with the DFT code on ScAs and WSi₂, whose bands overlap by over 1 eV, it had the right signs, and missed their small coefficients by up to 7 μV/K. Our only test on a doped crystal whose bands overlap by over 0.1 eV in r²SCAN was Cu₃SbSe₄, which is really a semiconductor, and there it missed measured coefficients by up to 340 μV/K."}, "notes": ["Each mass is that of one parabolic band with as many electrons and the same conductivity or Seebeck coefficient. Those are of the electrons alone, and count the undoped crystal's own among them. The Seebeck mass is null where no such band was found.", "The values without an axis are for grains of all orientations side by side. In so low a symmetry the axes are the conductivity's principal ones, which are found anew at each doping and temperature.", "While one sign of carrier conducts, the coefficient depends on how the relaxation time changes with energy, and not on its length. The second set of values has scattering in proportion to the density of states, which in doped crystals missed measurements by more, nearly always falling short, and sometimes had the wrong sign. Among undoped semimetals it had the measured sign in CoSi, NbP, NbAs, TaAs and ScAs, but on r²SCAN's bands not in Fe₂VAl.", "Doping only moves the Fermi level in the static crystal's bands, which is crude at 10²¹ per cm³. Phonon drag and polarons are left out, and whether the crystal can be so doped or so heated isn't calculated."], "caution": "Some of these results are doubtful; see the notes after them.", "values": {"seebeck_coefficient_microvolt_per_K": null}, "structure": {"cell": {"a": 17.832, "b": 4.351, "c": 10.921, "beta": 104.17}, "sites": [["Sr", "2a", 0, 0, 0], ["Sr", "4i", 0.1545, 0, 0.7039], ["Mg", "2d", 0, 0.5, 0.5], ["Mg", "4i", 0.0432, 0, 0.3417], ["Mg", "4i", 0.2143, 0, 0.3933], ["Mg", "4i", 0.323, 0, 0.027], ["Mg", "4i", 0.3759, 0, 0.7879], ["Si", "4i", 0.1969, 0, 0.1359], ["Si", "4i", 0.3571, 0, 0.5346], ["Si", "4i", 0.4675, 0, 0.2117]], "relaxed_in": "r²SCAN", "starting_structure": "a calculated one from the Alexandria database"}, "ground_state": {"method": "r²SCAN", "program": "dft", "energy_above_hull_meV_per_atom": 52, "magnetic_order": "none"}, "notes_on_the_results": {"notes": ["The interpolation misses further points by about 12 meV, which is more than our check allows. So the figures are only a guide, and aren't counted as this crystal's values.", "The undoped crystal's own electrons and holes change the coefficient by 10 μV/K or more up to 10²¹ per cm³ at 300 K, up to 10²¹ at 600 K and up to 10²¹ at 900 K, and the second set's often at heavier doping and lower temperature too. Those values, of which some even have their sign reversed, hang on the overlap, and on giving electrons and holes the same relaxation time. r²SCAN can close a real gap. HSE06 gives these bands no gap.", "The bands have an overlap of 0.74 eV, against an overlap of 0.75 eV without spin–orbit coupling. A narrow gap or an overlap can change much with the method, and these results with it.", "Within 0.3 eV of their bottom, the conduction bands have minima at a point near k = (0, 0.52, 0) (2 valleys) and at a point near k = (0, 0.5, 0.5) (2 valleys, 0.28 eV higher). Here k is in the reciprocal axes of the conventional cell. Valleys with a barrier of under 15 meV between them count as one.", "BoltzTraP2 interpolated the bands from 799 k-points that symmetry leaves distinct, and misses further points in and around the overlap by about 12 meV.", "If the real crystal has a gap, even HSE06 may leave it too narrow or closed, since the structure was relaxed without one, which can move the bonds that set it.", "The undoped values hang on the overlap, and the coefficient above all on the assumption that electrons and holes have the same relaxation time.", "No doping that was calculated gives the coefficient the carriers' own sign, so they have no power factor."]}, "run_times": {"this_property": ["r²SCAN+SOC single point with band energies, 7 runs (18 atoms, 144 k-points): from 50 s (bands at 130 k-points) to 2.7 min (bands at 132 k-points) on 16 vCPUs, summing to 9.3 min.", "BoltzTraP2, band interpolation and Boltzmann transport (18 atoms, 17 bands, 799 irreducible k-points): 23 s on 4 vCPUs (Intel Xeon).", "BoltzTraP2, band interpolation and search for valleys (18 atoms, 17 bands, 799 irreducible k-points): 17 s on 4 vCPUs (Intel Xeon).", "Together these used 2.5 vCPU-hours."]}}